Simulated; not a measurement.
{"material": "amorphous SiO₂/largely crystalline HfO₂ with an oxide layer of 75% Po and 25% Ga", "family": "dipole layers between amorphous silica and largely crystalline hafnia", "design": {"dopant": "Po", "codopant": "Ga", "share": 25}, "added_cations_1e14_per_cm2": {"Ga": 1.81, "Po": 5.44}, "method": "Learned potentials made this structure. NEP89 quenched the two films, and PET-MAD relaxed them, and then, with every mass set to 25 u, melted the middle of the stack at 5000 K, held it at 3200 K for 4.5 ps, cooled it to 1400 K in 9 ps and then to 100 K, and relaxed it. r²SCAN at 500 eV (PAW, Γ point, dipole correction) then relaxed it for up to 12 steps, towards 0.12 eV/Å. Atoms tagged 0 stayed where the potentials put them, and those tagged 2 moved as one body. The undoped stacks' and crystalline oxides' values were calculated beforehand in the DFT code, with the same PAW files. A threshold shift is the vacuum step of a blank, which is the same stack with a layer of HfO₂, less this stack's.", "check_against_measurements": "This method missed its check: for six elements, differences between mean shifts were 0.32 V off, where 0.25 was allowed and predicting no change gives 0.44. That supports a large change's direction, and not its size. The other quantities are unchecked. No measured shift was compared for Ga. No measured shift was compared for Po.", "limits": "There is no silicon channel, gate metal or fixed charge, and the layer was put at the interface by hand. The potentials have no explicit long-range electrostatics. PET-MAD's energies favour large dipoles more than r²SCAN's do, so it probably exaggerates differences between layers. The slab's free faces can set its gap. The melt's height is fixed by an assumed volume for each oxide, which the added thickness mostly repeats.", "note": "This is one small glass. Its step scatters from glass to glass by 0.6 to 1.2 V, depending on the layer, so only the mean of many is a prediction. A state's shares are as the DFT code divides it among the atoms, and another division would give other shares.", "zero_of_the_shifts": "The blank only adds HfO₂ to HfO₂, which should shift nothing, yet its vacuum step lies 0.26 ± 0.05 V from that of the stack with no layer, for an unknown cause. So the zero of these shifts is unsure by about that much, and those from the blank were mostly more negative than the measured ones.", "threshold_shift_of_all_cells_V": {"mean": -0.705, "standard_error": 0.066, "cells": 123, "mean_from_the_stack_with_no_layer": -0.446}, "r2SCAN": {"vacuum_step_hafnia_less_silica_eV": 0.084, "slab_gap_eV": 2.645, "highest_filled_state_shares": {"O": 0.96, "Si": 0.0, "Hf": 0.04, "Po": 0.0, "Ga": 0.0}, "lowest_empty_state_shares": {"O": 0.48, "Si": 0.01, "Hf": 0.02, "Po": 0.46, "Ga": 0.02}, "threshold_shift_V": -1.45, "largest_force_left_eV_per_angstrom": 0.756, "dopants": {"Ga": {"effective_coordination_number": 4.08, "oxygen_bond_angstrom": 1.876, "share_of_its_oxygens_on_Si": 0.33, "share_of_its_oxygens_on_Hf": 0.44}, "Po": {"effective_coordination_number": 3.7, "oxygen_bond_angstrom": 2.077, "share_of_its_oxygens_on_Si": 0.32, "share_of_its_oxygens_on_Hf": 0.47}}, "Si_O_Si_bridges": 40, "oxygens_on_one_Si": 17, "O_O_bonds": 0}, "structure_from_the_learned_potentials": {"cell_angstrom": [10.5, 10.5, 30.0], "elements": "O O O O O Si Si O Si Si Si Si O O O O O O Si O O O Si O Si Si O Si Si O O O O O O Si O O O O Si O O O O Si Si Si O O O Si Si Si O O O O O O O Si O O O Si O O Si Si O O Hf O O O Hf Hf O O O O Hf O O Hf O O Hf O Hf O O O Hf O O O O O Hf Hf O O O O O O O Hf O O O O O O O Hf Hf Hf Hf O O O O O Hf O O Hf Hf O O Hf Hf O O Hf Hf O Hf Hf O O O O Po Po O Ga Po O O Po O Po O O O Po O O O O O Ga O", "tags": "00011101110100101100001110110011101000110001010010101100001001111000111112211211212111211122221112222112222221121112112221112222221211211211122111111111111111111111111", "positions_angstrom": [[0.65, 7.372, 8.879], [7.923, 1.244, 9.108], [8.606, 9.774, 6.095], [7.521, 1.846, 16.76], [5.452, 2.8, 12.382], [8.221, 4.354, 11.492], [7.054, 9.508, 6.538], [7.478, 5.747, 11.264], [8.644, 2.673, 9.39], [5.642, 2.522, 13.998], [3.577, 5.791, 7.47], [4.346, 7.982, 13.858], [9.646, 9.429, 8.403], [1.666, 3.479, 5.543], [8.874, 7.794, 10.384], [0.365, 2.667, 7.641], [8.828, 5.572, 15.918], [4.286, 5.782, 11.034], [6.63, 6.561, 7.273], [2.725, 1.775, 7.164], [2.504, 6.864, 6.871], [7.392, 6.573, 8.718], [6.394, 10.103, 14.639], [1.086, 1.126, 11.831], [8.437, 0.89, 17.642], [6.426, 0.661, 8.845], [5.693, 1.049, 10.271], [7.463, 7.01, 10.261], [10.016, 9.482, 6.834], [9.395, 3.806, 5.77], [9.953, 1.842, 10.021], [9.547, 4.213, 10.508], [6.478, 1.132, 14.066], [0.58, 0.2, 6.651], [3.793, 8.202, 12.087], [1.262, 1.297, 7.654], [8.175, 3.65, 8.083], [7.003, 2.709, 5.844], [6.415, 3.69, 14.807], [7.345, 3.172, 10.567], [0.353, 3.848, 6.494], [1.536, 0.612, 9.083], [5.041, 6.431, 7.562], [6.142, 10.032, 16.218], [3.737, 4.37, 6.724], [4.925, 7.098, 11.673], [5.783, 1.675, 6.153], [3.136, 2.977, 6.159], [10.362, 7.765, 13.947], [4.432, 2.27, 5.426], [4.709, 3.528, 9.938], [7.929, 3.869, 6.497], [3.512, 4.644, 10.193], [0.573, 0.689, 10.396], [6.676, 9.743, 8.11], [6.801, 7.912, 6.368], [5.627, 1.62, 7.788], [6.175, 0.134, 5.711], [6.103, 7.753, 10.739], [0.434, 5.36, 7.111], [0.163, 8.031, 6.418], [10.105, 8.444, 9.566], [0.203, 9.549, 10.614], [8.442, 3.855, 12.94], [2.274, 3.876, 10.817], [0.928, 6.899, 7.324], [2.892, 5.455, 8.901], [7.207, 5.324, 6.386], [5.698, 2.595, 10.815], [8.516, 6.686, 17.039], [0.948, 6.278, 11.747], [9.603, 2.716, 15.015], [9.644, 9.233, 15.131], [1.518, 0.144, 22.561], [10.263, 8.249, 24.571], [4.218, 3.735, 20.143], [8.44, 5.303, 20.442], [3.266, 1.561, 23.045], [2.439, 9.097, 20.621], [1.552, 7.006, 18.92], [6.767, 0.191, 24.516], [2.645, 7.644, 14.078], [10.264, 6.809, 23.048], [0.879, 9.66, 18.581], [4.172, 2.386, 14.695], [8.559, 0.465, 20.398], [5.014, 7.924, 22.757], [3.199, 1.301, 20.9], [1.484, 0.292, 20.38], [6.849, 4.535, 17.496], [5.015, 9.397, 24.146], [8.526, 5.395, 22.562], [3.265, 0.191, 24.517], [8.512, 7.921, 22.76], [1.196, 0.416, 17.053], [1.398, 1.583, 18.708], [2.722, 4.739, 15.95], [6.761, 8.25, 24.574], [5.014, 2.675, 22.754], [6.766, 5.44, 24.517], [5.015, 4.146, 24.145], [1.431, 5.432, 20.299], [3.236, 0.638, 16.752], [10.268, 5.44, 24.521], [3.265, 5.442, 24.519], [3.266, 8.251, 24.572], [8.526, 0.144, 22.562], [1.517, 5.394, 22.562], [10.267, 0.189, 24.519], [7.978, 3.614, 16.064], [9.986, 3.736, 17.247], [8.515, 2.672, 22.759], [6.802, 1.361, 20.952], [5.054, 1.526, 18.403], [3.346, 6.384, 20.86], [1.514, 7.922, 22.761], [10.323, 1.335, 20.997], [10.254, 8.005, 19.123], [3.263, 6.812, 23.046], [6.762, 6.811, 23.048], [1.515, 9.396, 24.147], [10.263, 6.673, 20.823], [1.752, 4.206, 18.869], [10.12, 4.162, 20.274], [5.02, 0.148, 22.561], [10.267, 3.0, 24.569], [8.515, 9.395, 24.147], [6.763, 3.001, 24.57], [1.518, 2.672, 22.757], [1.517, 4.146, 24.146], [4.889, 10.198, 17.672], [3.267, 3.0, 24.571], [6.849, 6.613, 20.948], [3.514, 7.988, 19.531], [6.764, 1.562, 23.046], [9.634, 9.286, 20.432], [0.691, 3.514, 13.143], [8.518, 4.146, 24.146], [4.98, 1.973, 20.281], [5.022, 9.243, 19.382], [5.287, 5.332, 20.443], [10.266, 1.559, 23.045], [5.016, 5.397, 22.56], [9.53, 7.978, 16.929], [4.796, 6.292, 18.622], [1.27, 9.202, 15.879], [9.896, 1.872, 13.098], [5.497, 5.837, 16.751], [8.804, 6.402, 18.647], [0.746, 4.457, 11.539], [3.515, 2.826, 16.601], [7.719, 10.306, 18.599], [7.837, 9.424, 14.365], [0.594, 4.206, 15.527], [4.362, 7.588, 15.554], [2.328, 7.493, 16.257], [0.032, 0.227, 14.167], [3.332, 8.669, 17.602], [9.619, 0.245, 16.687], [1.276, 8.066, 12.543], [6.887, 4.102, 20.302], [6.974, 7.229, 16.804], [5.347, 6.809, 13.241], [5.109, 9.417, 13.911], [9.172, 1.77, 18.832], [0.212, 3.063, 18.858], [1.554, 2.389, 16.026]]}, "structure_after_r2SCAN": {"cell_angstrom": [10.5, 10.5, 30.0], "elements": "O O O O O Si Si O Si Si Si Si O O O O O O Si O O O Si O Si Si O Si Si O O O O O O Si O O O O Si O O O O Si Si Si O O O Si Si Si O O O O O O O Si O O O Si O O Si Si O O Hf O O O Hf Hf O O O O Hf O O Hf O O Hf O Hf O O O Hf O O O O O Hf Hf O O O O O O O Hf O O O O O O O Hf Hf Hf Hf O O O O O Hf O O Hf Hf O O Hf Hf O O Hf Hf O Hf Hf O O O O Po Po O Ga Po O O Po O Po O O O Po O O O O O Ga O", "tags": "00011101110100101100001110110011101000110001010010101100001001111000111112211211212111211122221112222112222221121112112221112222221211211211122111111111111111111111111", "positions_angstrom": [[0.65, 7.372, 8.879], [7.923, 1.244, 9.108], [8.606, 9.774, 6.095], [7.686, 1.926, 16.938], [5.429, 2.673, 12.406], [8.184, 4.306, 11.477], [7.054, 9.508, 6.538], [7.507, 5.734, 11.269], [8.657, 2.687, 9.414], [5.695, 2.374, 14.001], [3.577, 5.791, 7.47], [4.355, 7.981, 13.862], [9.646, 9.429, 8.403], [1.666, 3.479, 5.543], [8.858, 7.811, 10.385], [0.365, 2.667, 7.641], [8.848, 5.51, 16.265], [4.284, 5.77, 11.03], [6.63, 6.561, 7.273], [2.725, 1.775, 7.164], [2.504, 6.864, 6.871], [7.392, 6.573, 8.718], [6.409, 10.062, 14.784], [1.039, 1.05, 11.892], [8.49, 0.96, 17.916], [6.426, 0.661, 8.845], [5.673, 1.009, 10.264], [7.456, 7.0, 10.269], [10.016, 9.482, 6.834], [9.395, 3.806, 5.77], [9.94, 1.785, 10.051], [9.474, 4.123, 10.446], [6.613, 1.035, 14.08], [0.58, 0.2, 6.651], [3.773, 8.186, 12.116], [1.262, 1.297, 7.654], [8.175, 3.65, 8.083], [7.003, 2.709, 5.844], [6.456, 3.574, 14.772], [7.271, 3.153, 10.576], [0.353, 3.848, 6.494], [1.536, 0.612, 9.083], [5.041, 6.431, 7.562], [5.928, 10.178, 16.296], [3.737, 4.37, 6.724], [4.903, 7.089, 11.682], [5.783, 1.675, 6.153], [3.136, 2.977, 6.159], [10.418, 7.817, 14.2], [4.432, 2.27, 5.426], [4.64, 3.477, 9.983], [7.929, 3.869, 6.497], [3.483, 4.642, 10.204], [0.576, 0.665, 10.42], [6.676, 9.743, 8.11], [6.801, 7.912, 6.368], [5.627, 1.62, 7.788], [6.175, 0.134, 5.711], [6.091, 7.735, 10.746], [0.434, 5.36, 7.111], [0.163, 8.031, 6.418], [10.106, 8.44, 9.57], [0.243, 9.512, 10.621], [8.488, 3.789, 12.908], [2.212, 3.939, 10.841], [0.928, 6.899, 7.324], [2.892, 5.455, 8.901], [7.207, 5.324, 6.386], [5.657, 2.546, 10.828], [8.64, 6.652, 17.385], [0.81, 6.3, 11.919], [9.657, 2.817, 15.134], [9.723, 9.297, 15.435], [1.666, 0.081, 22.964], [10.41, 8.186, 24.974], [4.263, 3.783, 20.671], [8.558, 5.272, 20.83], [3.413, 1.498, 23.447], [2.437, 9.022, 20.97], [1.714, 6.937, 19.242], [6.914, 0.128, 24.919], [2.629, 7.713, 14.15], [10.411, 6.746, 23.45], [0.989, 9.591, 18.953], [4.251, 2.161, 14.751], [8.609, 0.383, 20.76], [5.162, 7.861, 23.16], [3.38, 1.28, 21.288], [1.693, 0.3, 20.801], [6.598, 4.398, 17.461], [5.162, 9.334, 24.549], [8.673, 5.332, 22.964], [3.412, 0.128, 24.92], [8.659, 7.858, 23.162], [1.328, 0.397, 17.493], [1.457, 1.567, 19.133], [2.896, 4.564, 16.406], [6.908, 8.187, 24.977], [5.162, 2.612, 23.157], [6.914, 5.377, 24.919], [5.163, 4.084, 24.548], [1.591, 5.409, 20.69], [3.374, 0.579, 17.287], [10.415, 5.377, 24.924], [3.413, 5.379, 24.922], [3.413, 8.188, 24.975], [8.674, 0.081, 22.964], [1.665, 5.331, 22.965], [10.415, 0.126, 24.922], [7.939, 3.642, 16.05], [10.165, 3.595, 17.543], [8.663, 2.609, 23.162], [6.919, 1.345, 21.326], [5.219, 1.653, 18.772], [3.473, 6.418, 21.25], [1.662, 7.859, 23.164], [10.409, 1.111, 21.363], [10.372, 7.92, 19.43], [3.411, 6.748, 23.449], [6.91, 6.748, 23.45], [1.663, 9.334, 24.55], [10.408, 6.645, 21.162], [1.822, 4.176, 19.282], [10.198, 4.087, 20.683], [5.167, 0.085, 22.964], [10.414, 2.937, 24.971], [8.663, 9.332, 24.549], [6.911, 2.938, 24.973], [1.665, 2.609, 23.16], [1.665, 4.083, 24.549], [5.284, 10.273, 18.155], [3.415, 2.937, 24.974], [7.007, 6.565, 21.358], [3.562, 7.97, 19.852], [6.912, 1.499, 23.448], [9.238, 9.075, 20.452], [0.751, 3.497, 13.197], [8.666, 4.083, 24.549], [5.119, 2.057, 20.666], [5.036, 9.288, 19.824], [5.406, 5.348, 20.868], [10.414, 1.496, 23.448], [5.164, 5.334, 22.963], [9.699, 7.903, 17.245], [4.983, 6.323, 19.091], [1.417, 9.296, 16.146], [9.926, 1.926, 13.214], [5.503, 6.023, 17.184], [8.962, 6.267, 18.958], [0.713, 4.48, 11.64], [3.782, 2.613, 16.703], [7.498, 10.432, 18.69], [7.873, 9.349, 14.784], [0.762, 4.042, 15.959], [4.41, 7.603, 15.54], [2.518, 7.609, 16.426], [-0.037, 0.228, 14.308], [3.666, 8.493, 17.826], [9.714, 0.253, 17.032], [1.205, 8.079, 12.716], [6.981, 4.115, 20.523], [7.108, 7.256, 17.275], [5.319, 6.773, 13.239], [5.24, 9.352, 13.902], [9.184, 1.703, 19.202], [0.29, 3.043, 19.251], [1.74, 2.214, 16.226]]}, "run_times": ["melt and quench of 2 cells with the learned potential PET-MAD, 64 runs (167 atoms): 2,151 to 11,276 s each on 4 vCPUs (AMD EPYC, Intel Xeon).", "r²SCAN relaxation, 127 runs (167 atoms): 520 to 3,984 s each on 16 vCPUs (AMD EPYC, Intel Xeon).", "HSE06 single point, 4 runs (167 atoms): 663 to 1,108 s each on 16 vCPUs (AMD EPYC, Intel Xeon)."]}